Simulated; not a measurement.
{"formula": "Nb5AlSn2", "space_group": "I4/mcm", "property": "surface energy and work function", "of": {"face": "(1 0 0)", "termination": "Nb, with Sn at 0.53 Å beneath it as cut"}, "method": {"name": "r²SCAN on a slab", "program": "dft", "known_error": "In our r²SCAN tests, work functions were 0.2 eV too low on average and up to 0.7 (37 faces of 16 crystals), and five elements' mean surface energies within 21% of measurement; compounds' are untested."}, "notes": ["The surface stress is rough: in our test on one face of a metal, it went from 0.8 to 1.9 N/m with the mesh and the thickness.", "The cut breaks 28.9 Nb–Sn (2.83 to 3.04 Å) and 21.7 Nb–Nb (3.19 to 3.37 Å) bonds per nm², for the two new faces together.", "The slab is bare and stoichiometric. A learned potential (PET-OMat) chose its cut and starting positions, from which r²SCAN relaxed it. A reconstruction may have been missed, and no other thickness was tried.", "The values leave out spin–orbit coupling."], "values": {"surface_energy_J_per_m2": 2.0, "work_function_eV": 4.34, "tensile_surface_stress_averaged_over_directions_N_per_m": 1.9, "outer_atoms_move_out_from_slab_middle_A": {"Nb": -0.41}}, "structure": {"cell": {"a": 10.691, "c": 5.169}, "sites": [["Nb", "4b", 0, 0.5, 0.25], ["Nb", "16k", 0.0715, 0.2175, 0], ["Al", "4a", 0, 0, 0.25], ["Sn", "8h", 0.1683, 0.6683, 0]], "relaxed_in": "r²SCAN", "starting_structure": "a calculated one from the Materials Cloud three-dimensional crystals database, as copied in the data set Massive Atomic Diversity", "slab": {"atoms": 32, "thickness_A": 10.7, "surface_cell": {"a": 5.17, "b": 10.69, "gamma": 90.0}}}, "ground_state": {"method": "r²SCAN", "program": "dft", "energy_above_hull_meV_per_atom": 0, "magnetic_order": "none"}, "run_times": {"this_property": ["The learned potential PET-OMat, first guess at the structure, which DFT may not use (16 atoms): 13 s on 4 vCPUs (Intel Xeon).", "The learned potential PET-OMat, screening and relaxations of candidate slabs, 3 runs (at most 112 atoms): from 78 s (1 face) to 3.4 min (12 faces) on 16 vCPUs, summing to 6.3 min.", "r²SCAN relaxation in a fixed cell (48 atoms, 25 k-points, cell with vacuum, 7 steps): 68 s on 16 vCPUs (AMD EPYC).", "r²SCAN single point (48 atoms, 49 k-points, cell with vacuum): 74 s on 16 vCPUs (AMD EPYC).", "r²SCAN single point, 3 runs (16 atoms): from 3.0 min (1,089 k-points) to 4.1 min (858 k-points) on 4 vCPUs, summing to 10 min.", "r²SCAN relaxation in a fixed cell, 2 runs (32 atoms, cell with vacuum): 45 s (28 k-points, 8 steps) and 50 s (49 k-points, 7 steps) on 16 vCPUs (AMD EPYC).", "r²SCAN single point, 2 runs (32 atoms, cell with vacuum): 34 s (66 k-points) and 56 s (121 k-points) on 16 vCPUs (AMD EPYC).", "Together these used 3.8 vCPU-hours.", "These runs were for 3 cuts of its faces together."]}}